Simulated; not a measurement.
{"formula": "Y3Cu2", "space_group": "Cmmm", "property": "surface energy and work function", "of": {"face": "(0 0 1)", "termination": "half a plane of Y, with YCu2 at 1.91 Å beneath it as cut"}, "method": {"name": "r²SCAN on a slab", "program": "dft", "known_error": "In our r²SCAN tests, work functions were 0.2 eV too low on average and up to 0.7 (37 faces of 16 crystals), and five elements' mean surface energies within 21% of measurement; compounds' are untested."}, "notes": ["The surface stress is rough: in our test on one face of a metal, it went from 0.8 to 1.9 N/m with the mesh and the thickness.", "The cut leaves half of one plane on each side, and a face that ends in a whole plane can have very different values.", "The cut breaks 19.0 Y–Cu (2.84 to 3.05 Å) and 12.7 Y–Y (3.61 Å) bonds per nm², for the two new faces together.", "The slab is bare and stoichiometric. A learned potential (PET-OMat) chose its cut and starting positions, from which r²SCAN relaxed it. A reconstruction may have been missed, and no other thickness was tried."], "caution": "The crystal's structure or ground state is in some doubt; see the notes after the results.", "structure": {"cell": {"a": 4.478, "b": 14.12, "c": 3.825}, "sites": [["Y", "2a", 0, 0, 0], ["Y", "4j", 0, 0.3521, 0.5], ["Cu", "4i", 0, 0.2036, 0]], "relaxed_in": "r²SCAN", "starting_structure": "a calculated one from the Alexandria database", "slab": {"atoms": 40, "thickness_A": 15.3, "surface_cell": {"a": 4.48, "b": 14.12, "gamma": 90.0}}}, "values": {"surface_energy_J_per_m2": 1.3, "work_function_eV": 3.02, "tensile_surface_stress_averaged_over_directions_N_per_m": 1.1, "outer_atoms_move_out_from_slab_middle_A": {"Y": -0.21}}, "ground_state": {"method": "r²SCAN", "program": "dft", "energy_above_hull_meV_per_atom": 36, "magnetic_order": "none"}, "notes_on_the_results": {"notes": ["Another cut of this face gives 1.19 J/m², as the mean of its two sides.", "The remaining notes are on the crystal's structure and ground state.", "Learned potentials relaxed some other structures of this formula and put them higher, and DFT didn't calculate them, so one may still be lower."]}, "run_times": {"this_property": ["The learned potential PET-OMat, first guess at the structure, which DFT may not use (5 atoms): 12 s on 4 vCPUs (Intel Xeon).", "The learned potential PET-OMat, screening and relaxations of candidate slabs, 3 runs (at most 112 atoms): from 36 s (1 face) to 2.5 min (13 faces) on 16 vCPUs (AMD EPYC), summing to 3.7 min.", "r²SCAN relaxation in a fixed cell, 5 runs (cell with vacuum): from 12 s (10 atoms, 90 k-points, 4 steps) to 76 s (20 atoms, 50 k-points, 4 steps) on 16 vCPUs, summing to 3.4 min.", "r²SCAN single point, 4 runs: from 60 s (5 atoms, 1,768 k-points) to 77 s (10 atoms, 195 k-points, cell with vacuum) on 4 vCPUs (Intel Xeon), summing to 4.3 min.", "r²SCAN single point, 6 runs: from 10 s (10 atoms, 884 k-points) to 90 s (20 atoms, 104 k-points, cell with vacuum) on 16 vCPUs, summing to 5.3 min.", "Together these used 3.6 vCPU-hours.", "These runs were for 5 cuts of its faces together."]}}